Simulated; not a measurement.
{"formula": "AuF", "space_group": "P2_1/m", "property": "electronic permittivity and Born charges", "method": {"name": "HSE06 perturbation theory, with the ions held, on the structure from r²SCAN+rVV10", "program": "dft", "known_error": "In our tests of HSE06 on 19 crystals without moments, the electronic permittivity was typically 2% from the measured one, and at worst 35% too low."}, "notes": ["HSE06, or a U, can also open a gap in a crystal that is really a metal, and an insulator's response then doesn't apply to it.", "The indices and the reflectance, at normal incidence, hold well below the gap and above the vibrations, and the polarisability is by Clausius and Mossotti's relation. A single permittivity is a mean over directions, and the single index and the reflectance follow from the mean electronic permittivity. The principal indices are listed lowest first, and the birefringence is their spread.", "Tensors have x along a and y in the plane of a and b, and a Born tensor is that of the atom at its site's listed position, with a row for each direction of the field.", "The structure's stability wasn't tested in HSE06.", "The remaining notes are on the crystal's structure and ground state.", "The ground state's two gaps alone don't show whether spin–orbit coupling has inverted the bands."], "caution": "Some of these results are doubtful; see the notes after them.", "structure": {"cell": {"a": 3.151, "b": 3.327, "c": 5.586, "beta": 93.24}, "sites": [["Au", "2e", 0.1073, 0.25, 0.3462], ["F", "2e", 0.7275, 0.25, 0.8706]], "relaxed_in": "r²SCAN+rVV10", "starting_structure": "a calculated one from the Open Quantum Materials Database"}, "values": {"electronic_permittivity": 12.3, "refractive_index": 3.5, "principal_refractive_indices": [2.138, 2.834, 4.916], "birefringence": 2.778, "reflectance_below_the_gap": 0.309, "electronic_polarisability_Å3_per_formula_unit": 5.51, "electronic_permittivity_tensor": [[7.98, 0, -0.41], [0, 24.2, 0], [-0.41, 0, 4.62]], "born_charges_e": [{"site": "Au", "mean": 2.31, "tensor": [[0.65, 0, -0.39], [0, 4.69, 0], [-0.27, 0, 1.58]]}, {"site": "F", "mean": -2.31, "tensor": [[-0.65, 0, 0.39], [0, -4.69, 0], [0.27, 0, -1.58]]}]}, "ground_state": {"method": "r²SCAN+rVV10", "program": "dft", "energy_above_hull_meV_per_atom": 36, "magnetic_order": "none"}, "notes_on_the_results": {"notes": ["The field's first k-mesh was too coarse, so HSE06's response is from a finer one.", "The crystal has no gap in r²SCAN+rVV10, and a separate run found one of 0.12 eV in HSE06. Band gap in HSE06, with spin–orbit coupling: 0.22 eV, against 0.12 eV without it. With it the least direct gap is 0.52 eV.", "Where the gap without exact exchange is narrow or closed, as it is here, HSE06's electronic permittivity can be far off.", "The remaining notes are on the crystal's structure and ground state.", "The ground state's bands, in r²SCAN+rVV10, touch or overlap only slightly, and that functional can close a real gap."]}, "run_times": {"this_property": ["HSE06 single point (4 atoms, 140 k-points): 12 s on 16 vCPUs (Intel Xeon).", "HSE06 DFPT permittivity and Born charges with their ground state (4 atoms, 140 k-points): 16 min on 16 vCPUs (Intel Xeon).", "HSE06 DFPT permittivity and Born charges with their ground state (4 atoms, 594 k-points, 2,352-point non-uniform k-mesh for the field's response in a reduced basis, 5×5×5 k-mesh for the exact exchange in that response): 69 min on 32 vCPUs (Intel Xeon).", "Together these used 41 vCPU-hours."]}}